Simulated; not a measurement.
{"material": "amorphous SiO₂/largely crystalline HfO₂ with an oxide layer of Gd, at 10.9×10¹⁴ cations/cm²", "family": "thinner and thicker dipole layers between amorphous silica and largely crystalline hafnia", "design": {"dopant": "Gd", "codopant": null, "share": 50, "cations": 12}, "added_cations_1e14_per_cm2": {"Gd": 10.88}, "method": "Learned potentials made this structure. NEP89 quenched the two films, and PET-MAD relaxed them, and then, with every mass set to 25 u, melted the middle of the stack at 5000 K, held it at 3200 K for 4.5 ps, cooled it to 1400 K in 9 ps and then to 100 K, and relaxed it. r²SCAN in VASP at 420 eV (PAW, Γ point, dipole correction) then relaxed it for up to 12 steps, towards 0.12 eV/Å. Atoms tagged 0 stayed where the potentials put them, and those tagged 2 moved as one body. A threshold shift is the vacuum step of a blank, which is the same stack with a layer of HfO₂, less this stack's. The learned potential is poor for open 4f shells, so it melted Y in place of Gd, and only the DFT relaxation tells the two apart. There Gd is trivalent, with its 4f electrons held in the core, so their levels are left out of the gap. Our DFT code has no PAW file of Eu, Gd or Yb with 4f in the core, so VASP calculated these cells. The undoped ones are our DFT code's. The blank's layer has as many cations as this one. What HSE06 adds to the blank is taken from a blank with eight. No cell was tested for whether bonds still join the silica to the hafnia.", "check_against_measurements": "At this dose the method failed its check. With La, Al and Y, mean shifts from the blank were 0.37 V off, where predicting no shift gives 0.29, though the three came out in the measured order. From the stack with no layer, which wasn't the check's zero, they were 0.20 V off. The measured values were interpolated or scaled from other doses, and the other elements and quantities are unchecked at this one. Measured with Gd alone, in other stacks: about −0.35 V from a cap of unknown dose, though +0.11 V without the gate's silicon overlayer (Caraveo-Frescas et al., Applied Physics Letters, 2012).", "limits": "There is no silicon channel, gate metal or fixed charge, and the layer was put at the interface by hand. The potentials have no explicit long-range electrostatics. PET-MAD's energies favour large dipoles more than r²SCAN's do, so it probably exaggerates differences between layers. The slab's free faces can set its gap. The melt's height is fixed by an assumed volume for each oxide, which the added thickness mostly repeats.", "note": "This is one small glass. Its step scatters from glass to glass by 0.6 to 1.2 V, depending on the layer, so only the mean of many is a prediction. A state's shares are of its weight inside VASP's PAW spheres, and another division would give other shares.", "zero_of_the_shifts": "The blank only adds HfO₂ to HfO₂, which should shift nothing, yet its vacuum step lies 0.41 ± 0.05 V from that of the stack with no layer, for an unknown cause. So the zero of these shifts is unsure by about that much, and those from the blank were mostly more negative than the measured ones.", "threshold_shift_of_all_cells_V": {"mean": -0.701, "standard_error": 0.078, "cells": 128, "mean_from_the_stack_with_no_layer": -0.291}, "r2SCAN": {"vacuum_step_hafnia_less_silica_eV": -0.449, "slab_gap_eV": 4.297, "highest_filled_state_shares": {"O": 0.88, "Si": 0.0, "Hf": 0.0, "Gd": 0.12}, "lowest_empty_state_shares": {"O": 0.14, "Si": 0.0, "Hf": 0.86, "Gd": 0.0}, "threshold_shift_V": -1.329, "largest_force_left_eV_per_angstrom": 0.334, "dopants": {"Gd": {"effective_coordination_number": 5.38, "oxygen_bond_angstrom": 2.293, "share_of_its_oxygens_on_Si": 0.36, "share_of_its_oxygens_on_Hf": 0.54}}, "Si_O_Si_bridges": 42, "oxygens_on_one_Si": 12, "O_O_bonds": 0}, "structure_from_the_learned_potentials": {"cell_angstrom": [10.5, 10.5, 31.0], "elements": "O O O Si O O Si Si O O O O O O Si O O Si Si O O O Si O O Si Si Si Si O O O Si Si O O O O O O O O O Si O Si O O O O O O Si Si Si O Si O Si O Si O O Si O Si Si O O O O O O O Hf O O O Hf O O O Hf O O O O Hf Hf Hf O Hf Hf Hf O Hf Hf O Hf O Hf Hf O O O Hf Hf O O O O O Hf O O O Hf O O O Hf Hf O Hf O Hf Hf O O O O O O O O O Hf O O O O O O O Gd Gd O O Gd O O O O Gd O Gd O O O O O O O O Gd Gd Gd Gd Gd Gd Gd O O O", "tags": "001010111011001110000110000011110101011110001100110011000111111100001100212122211211121222112121112111212212211112122212222121111112221122221212111111111111111111111111111111", "positions_angstrom": [[1.993, 1.491, 9.042], [4.124, 2.274, 7.645], [3.56, 7.326, 12.547], [9.264, 4.665, 6.121], [7.757, 0.663, 10.636], [5.684, 2.677, 5.614], [4.765, 9.926, 9.712], [4.386, 2.29, 11.092], [8.142, 10.377, 13.226], [8.797, 4.752, 7.675], [5.452, 2.838, 15.064], [0.974, 5.996, 10.178], [2.145, 7.383, 8.105], [10.11, 0.345, 8.797], [6.286, 4.587, 10.9], [10.212, 0.14, 11.492], [3.514, 3.236, 10.044], [0.971, 0.713, 8.035], [4.201, 2.12, 6.039], [4.209, 0.537, 5.677], [8.827, 8.846, 6.13], [5.783, 3.108, 11.284], [7.575, 9.841, 9.704], [0.707, 1.694, 6.752], [6.186, 9.282, 6.11], [2.077, 8.446, 6.872], [9.853, 7.606, 6.44], [4.667, 9.713, 6.498], [8.686, 0.697, 11.995], [5.502, 9.121, 12.942], [7.676, 4.671, 11.849], [6.691, 4.717, 9.336], [0.854, 7.152, 9.07], [8.975, 3.639, 11.482], [7.365, 2.613, 7.744], [5.149, 5.695, 11.189], [4.688, 10.034, 8.086], [3.777, 9.078, 10.669], [0.499, 6.378, 12.914], [0.821, 8.587, 9.962], [3.112, 9.891, 13.122], [10.065, 7.369, 8.067], [2.804, 2.816, 5.466], [7.881, 3.848, 8.662], [4.745, 0.934, 10.296], [8.102, 2.934, 17.961], [1.689, 9.894, 7.477], [1.978, 3.761, 7.743], [10.471, 4.185, 11.7], [8.809, 8.896, 10.142], [3.549, 8.567, 6.197], [7.71, 10.076, 8.134], [4.022, 8.861, 12.294], [1.012, 5.423, 11.726], [2.926, 2.761, 8.612], [8.186, 3.61, 5.448], [1.425, 3.113, 6.358], [6.167, 9.164, 10.0], [10.205, 9.737, 10.102], [9.415, 2.218, 17.373], [4.013, 5.808, 12.371], [8.819, 2.294, 12.362], [6.676, 6.555, 15.279], [10.092, 6.318, 14.302], [9.304, 6.249, 5.704], [7.235, 2.443, 6.122], [7.643, 9.903, 6.523], [7.726, 0.898, 5.832], [8.792, 3.332, 9.898], [2.567, 4.989, 12.119], [0.268, 4.088, 5.787], [0.856, 7.983, 5.889], [8.236, 4.886, 25.5], [9.372, 6.645, 19.907], [1.692, 3.133, 25.124], [1.511, 5.018, 21.788], [8.234, 1.386, 25.496], [0.22, 10.134, 23.739], [9.607, 8.383, 24.025], [0.888, 2.934, 20.598], [6.478, 10.154, 19.802], [0.218, 3.135, 23.737], [5.398, 8.315, 20.041], [9.35, 8.43, 21.862], [0.72, 4.564, 18.297], [2.943, 10.141, 23.541], [4.097, 8.365, 21.903], [1.692, 10.134, 25.126], [1.693, 6.632, 25.12], [6.943, 6.633, 25.128], [3.895, 9.817, 19.8], [2.621, 3.351, 21.409], [4.359, 8.386, 24.022], [2.732, 9.946, 21.432], [2.987, 8.386, 25.492], [7.985, 10.13, 21.38], [7.991, 6.611, 21.406], [6.828, 8.352, 21.536], [6.939, 3.133, 25.125], [5.766, 8.346, 18.034], [7.731, 3.066, 21.444], [0.125, 4.93, 20.204], [0.544, 1.385, 25.552], [0.846, 9.8, 15.751], [2.987, 4.883, 25.49], [9.606, 1.384, 24.025], [10.398, 8.221, 16.4], [5.795, 8.388, 25.552], [5.468, 3.133, 23.734], [5.932, 3.102, 20.014], [9.217, 1.389, 21.748], [3.0, 3.991, 16.506], [5.194, 1.197, 20.054], [2.945, 6.635, 23.536], [6.636, 6.545, 19.782], [5.471, 6.636, 23.738], [4.354, 1.383, 24.025], [0.546, 4.887, 25.55], [1.406, 6.55, 19.842], [8.194, 10.134, 23.541], [6.942, 10.134, 25.124], [9.604, 4.884, 24.025], [8.237, 8.384, 25.498], [5.273, 4.996, 20.176], [0.546, 8.381, 25.551], [2.7, 6.658, 21.462], [0.149, 8.4, 20.075], [8.641, 3.295, 19.54], [6.398, 10.051, 15.587], [3.707, 1.418, 21.574], [9.283, 4.806, 21.836], [8.193, 6.634, 23.542], [0.221, 6.633, 23.73], [5.794, 4.884, 25.549], [6.675, 1.317, 21.649], [1.374, 1.512, 17.911], [4.358, 4.884, 24.02], [5.793, 1.383, 25.551], [2.94, 3.13, 23.537], [2.985, 1.386, 25.5], [4.089, 4.932, 21.918], [8.19, 3.138, 23.54], [1.524, 8.305, 21.652], [5.473, 10.135, 23.732], [5.083, 3.098, 17.249], [6.888, 6.522, 17.456], [3.307, 0.77, 15.519], [4.689, 5.092, 13.637], [0.809, 3.136, 16.618], [5.101, 5.182, 18.038], [6.95, 1.772, 17.991], [6.783, 4.889, 21.643], [9.394, 7.799, 14.427], [2.737, 5.507, 18.158], [0.549, 6.404, 15.67], [7.296, 8.581, 14.283], [1.207, 10.32, 20.232], [7.481, 4.184, 17.098], [3.826, 2.053, 12.586], [9.115, 9.907, 19.648], [3.999, 6.729, 19.88], [0.884, 8.505, 18.13], [1.323, 2.568, 14.535], [8.488, 8.32, 17.002], [6.937, 4.624, 14.503], [7.181, 10.004, 17.617], [3.332, 3.46, 14.356], [1.556, 0.461, 14.13], [5.021, 0.567, 14.245], [2.646, 10.475, 17.568], [10.342, 1.385, 19.493], [3.375, 4.012, 19.672], [4.304, 1.359, 18.282], [9.082, 5.069, 14.332]]}, "structure_after_r2SCAN": {"cell_angstrom": [10.5, 10.5, 31.0], "elements": "O O O Si O O Si Si O O O O O O Si O O Si Si O O O Si O O Si Si Si Si O O O Si Si O O O O O O O O O Si O Si O O O O O O Si Si Si O Si O Si O Si O O Si O Si Si O O O O O O O Hf O O O Hf O O O Hf O O O O Hf Hf Hf O Hf Hf Hf O Hf Hf O Hf O Hf Hf O O O Hf Hf O O O O O Hf O O O Hf O O O Hf Hf O Hf O Hf Hf O O O O O O O O O Hf O O O O O O O Gd Gd O O Gd O O O O Gd O Gd O O O O O O O O Gd Gd Gd Gd Gd Gd Gd O O O", "tags": "001010111011001110000110000011110101011110001100110011000111111100001100212122211211121222112121112111212212211112122212222121111112221122221212111111111111111111111111111111", "positions_angstrom": [[1.993, 1.491, 9.042], [4.124, 2.274, 7.645], [3.375, 7.332, 12.328], [9.264, 4.665, 6.121], [7.72, 0.673, 10.603], [5.684, 2.677, 5.614], [4.746, 9.958, 9.693], [4.36, 2.321, 11.013], [8.219, 10.326, 13.172], [8.797, 4.752, 7.675], [4.997, 2.912, 14.888], [0.9, 5.993, 10.158], [2.145, 7.383, 8.105], [10.11, 0.345, 8.797], [6.242, 4.618, 10.874], [10.201, 0.202, 11.448], [3.544, 3.308, 9.98], [0.971, 0.713, 8.035], [4.201, 2.12, 6.039], [4.209, 0.537, 5.677], [8.827, 8.846, 6.13], [5.731, 3.151, 11.323], [7.541, 9.833, 9.697], [0.707, 1.694, 6.752], [6.186, 9.282, 6.11], [2.077, 8.446, 6.872], [9.853, 7.606, 6.44], [4.667, 9.713, 6.498], [8.638, 0.716, 11.955], [5.231, 9.219, 12.788], [7.633, 4.699, 11.82], [6.672, 4.708, 9.315], [0.854, 7.152, 9.07], [8.903, 3.64, 11.472], [7.365, 2.613, 7.744], [5.096, 5.73, 11.113], [4.688, 10.034, 8.086], [3.64, 9.161, 10.53], [0.423, 6.303, 12.924], [0.8, 8.58, 9.975], [2.77, 9.85, 12.953], [10.065, 7.369, 8.067], [2.804, 2.816, 5.466], [7.881, 3.848, 8.662], [4.797, 0.983, 10.229], [7.338, 3.157, 17.605], [1.689, 9.894, 7.477], [1.978, 3.761, 7.743], [10.398, 4.172, 11.642], [8.789, 8.913, 10.156], [3.549, 8.567, 6.197], [7.71, 10.076, 8.134], [3.772, 8.898, 12.158], [0.923, 5.407, 11.688], [2.926, 2.761, 8.612], [8.186, 3.61, 5.448], [1.425, 3.113, 6.358], [6.13, 9.165, 10.007], [10.193, 9.74, 10.089], [8.592, 2.432, 16.918], [3.904, 5.835, 12.25], [8.725, 2.302, 12.35], [6.348, 6.646, 14.992], [9.949, 6.299, 14.268], [9.304, 6.249, 5.704], [7.235, 2.443, 6.122], [7.643, 9.903, 6.523], [7.726, 0.898, 5.832], [8.756, 3.301, 9.894], [2.476, 4.963, 12.005], [0.268, 4.088, 5.787], [0.856, 7.983, 5.889], [7.329, 5.187, 25.024], [8.448, 6.936, 19.392], [0.785, 3.434, 24.648], [0.644, 5.303, 21.304], [7.327, 1.688, 25.019], [-0.686, 10.436, 23.262], [8.7, 8.685, 23.549], [0.049, 3.229, 20.158], [5.627, 10.446, 19.45], [-0.688, 3.437, 23.26], [4.564, 8.614, 19.626], [8.491, 8.713, 21.399], [-0.13, 4.776, 17.848], [2.037, 10.442, 23.064], [3.228, 8.654, 21.449], [0.786, 10.436, 24.65], [0.786, 6.934, 24.643], [6.036, 6.935, 24.651], [3.065, 10.104, 19.365], [1.776, 3.662, 20.931], [3.452, 8.687, 23.546], [1.887, 10.23, 20.982], [2.08, 8.687, 25.016], [7.127, 10.439, 20.952], [7.126, 6.9, 20.966], [5.978, 8.652, 21.122], [6.033, 3.435, 24.648], [5.141, 8.634, 17.661], [6.86, 3.385, 21.006], [-0.742, 5.198, 19.731], [-0.363, 1.686, 25.076], [0.381, 9.967, 15.354], [2.08, 5.185, 25.014], [8.7, 1.686, 23.548], [9.902, 8.463, 16.047], [4.889, 8.689, 25.076], [4.562, 3.434, 23.258], [5.07, 3.422, 19.566], [8.343, 1.677, 21.303], [2.28, 4.203, 16.085], [4.369, 1.497, 19.676], [2.038, 6.937, 23.06], [5.744, 6.847, 19.441], [4.564, 6.937, 23.261], [3.447, 1.685, 23.548], [-0.361, 5.188, 25.074], [0.483, 6.833, 19.398], [7.288, 10.436, 23.065], [6.035, 10.436, 24.648], [8.698, 5.186, 23.549], [7.33, 8.686, 25.022], [4.389, 5.315, 19.741], [-0.361, 8.683, 25.074], [1.819, 6.942, 20.986], [-0.698, 8.673, 19.671], [7.867, 3.606, 19.138], [6.042, 10.243, 15.309], [2.846, 1.713, 21.14], [8.414, 5.126, 21.371], [7.286, 6.936, 23.066], [-0.686, 6.935, 23.254], [4.888, 5.185, 25.073], [5.823, 1.647, 21.232], [0.583, 1.761, 17.413], [3.451, 5.185, 23.544], [4.886, 1.685, 25.074], [2.033, 3.431, 23.061], [2.079, 1.687, 25.024], [3.204, 5.247, 21.458], [7.284, 3.439, 23.064], [0.673, 8.586, 21.194], [4.566, 10.437, 23.255], [4.328, 3.412, 16.988], [6.297, 6.785, 17.195], [2.747, 1.03, 15.169], [4.5, 5.129, 13.535], [0.008, 3.377, 16.04], [4.359, 5.544, 17.636], [6.191, 2.015, 17.734], [5.912, 5.175, 21.21], [9.097, 7.674, 14.188], [1.845, 5.849, 17.586], [0.383, 6.662, 15.615], [7.008, 8.676, 14.16], [0.344, 10.604, 19.845], [6.746, 4.423, 16.762], [3.602, 2.044, 12.381], [8.266, 10.178, 19.206], [3.12, 7.058, 19.412], [0.206, 8.85, 17.807], [0.829, 2.669, 14.059], [7.96, 8.596, 16.504], [6.625, 4.624, 14.448], [6.653, 10.278, 17.374], [2.866, 3.5, 14.062], [1.08, 0.551, 13.654], [4.578, 0.688, 14.097], [1.917, 10.725, 17.181], [9.578, 1.67, 19.01], [2.524, 4.339, 19.203], [3.482, 1.673, 17.939], [9.085, 4.947, 14.498]]}, "run_times": ["melt and quench of 2 cells with the learned potential PET-MAD, 64 runs (174 atoms): 2,160 to 6,438 s each on 4 vCPUs (AMD EPYC, Intel Xeon).", "r²SCAN relaxation in VASP, 128 runs (174 atoms): 1,332 to 7,507 s each on 16 vCPUs (AMD EPYC, Intel Xeon).", "HSE06 single point in VASP, 4 runs (174 atoms): 1,498 to 1,744 s each on 16 vCPUs (AMD EPYC)."]}